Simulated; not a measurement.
{"formula": "La3Np2O10", "space_group": "P-1", "property": "relaxed structure and formation energy", "method": {"name": "r²SCAN+U (U = 1 eV on Np)", "program": "dft", "known_error": "On 18 oxides and halides of Np and Pu in our tests, each left out of the fit of its elements' energies, it missed measured formation enthalpies by 0.04 eV per atom on average, but, partly against estimated enthalpies, it put some halides 0.05 to 0.27 too low. Its competing phases and elements may have used any of our builds."}, "notes": ["A learned potential took the relaxation's first steps, and DFT finished it. No distortion of lower symmetry was looked for, except any that an order of spins or orbitals brings, so the crystal may be unstable against one.", "The values with spin–orbit coupling rest on a further run, with no atom moved and the spins started along c. All the others leave it out.", "The energies of the metals with a U, and of O₂, F₂ and Cl₂, each have a shift that is fitted to measured formation enthalpies.", "A label such as La1 counts that element's sites, in the structure's order.", "The formation energy is relative to double hcp La, Np's fitted energy and O₂'s fitted energy.", "Our list of phases has no other structure of this formula, so none was compared.", "The moments on neptunium are the spins alone, without the orbital moment, which opposes the spin and is usually as large or larger. The real moments on neptunium, and their order, may be quite different, or they may vanish.", "Neptunium has no stable isotope, so this crystal is radioactive.", "The formation energy isn't corrected for spin–orbit coupling.", "In our tests on NpO₂ and PuO₂, the gap in r²SCAN+U was 0.9 to 1.4 eV too narrow (against the measured gaps in McCleskey et al., J. Appl. Phys. 113, 013515, 2013).", "With spin–orbit coupling a gap in r²SCAN+U is usually too narrow, so it needn't be nearer the real one than the gap without.", "r²SCAN+U can choose the wrong magnetic order, or give one to a crystal that really has none."], "caution": "Some of these results are doubtful; see the notes after them.", "structure": {"cell": {"a": 7.112, "b": 7.546, "c": 8.675, "alpha": 102.7, "beta": 97.4, "gamma": 105.74}, "sites": [["La", "1a", 0, 0, 0], ["La", "1c", 0, 0.5, 0], ["La", "2i", 0.1979, 0.3959, 0.3944], ["La", "2i", 0.3844, 0.7937, 0.7969], ["Np", "2i", 0.2117, 0.9053, 0.3926], ["Np", "2i", 0.3978, 0.2962, 0.7986], ["O", "2i", 0.0481, 0.2085, 0.8047], ["O", "2i", 0.047, 0.7243, 0.8432], ["O", "2i", 0.1409, 0.6981, 0.5249], ["O", "2i", 0.1625, 0.1374, 0.5253], ["O", "2i", 0.2696, 0.0993, 0.2509], ["O", "2i", 0.2641, 0.6692, 0.2511], ["O", "2i", 0.3453, 0.5418, 0.9534], ["O", "2i", 0.3623, 0.109, 0.9412], ["O", "2i", 0.4404, 0.0301, 0.634], ["O", "2i", 0.4451, 0.4922, 0.6602]], "relaxed_in": "r²SCAN+U (U = 1 eV on Np)", "before_relaxation": {"source": "a guess, made by putting other elements into another crystal's structure, and relaxing or resizing it with learned potentials", "space_group": "P-1", "cell": {"a": 6.909, "b": 7.693, "c": 8.656, "alpha": 100.98, "beta": 97.83, "gamma": 107.09}, "sites": [["La", "1a", 0, 0, 0], ["La", "1c", 0, 0.5, 0], ["La", "2i", 0.1981, 0.3952, 0.3944], ["La", "2i", 0.387, 0.7967, 0.7971], ["Np", "2i", 0.2016, 0.9037, 0.4014], ["Np", "2i", 0.3982, 0.3023, 0.7963], ["O", "2i", 0.0466, 0.2216, 0.8133], ["O", "2i", 0.0486, 0.7316, 0.847], ["O", "2i", 0.1464, 0.6914, 0.5237], ["O", "2i", 0.1476, 0.1537, 0.5444], ["O", "2i", 0.2631, 0.1, 0.2637], ["O", "2i", 0.2833, 0.6619, 0.2459], ["O", "2i", 0.3505, 0.5444, 0.9493], ["O", "2i", 0.3647, 0.1103, 0.9359], ["O", "2i", 0.4298, 0.0293, 0.6279], ["O", "2i", 0.4413, 0.5009, 0.6622]]}}, "values": {"formation_energy_eV_per_atom": -3.535, "energy_above_hull_meV_per_atom": 15, "band_gap_eV": 1.36, "gap_is_direct": false, "least_direct_gap_eV": 1.4, "density_g_per_cm3": 8.15, "volume_Å3_per_atom": 14.27, "magnetic_order": "ferromagnetic", "kind_of_order_is_decided_in_this_method": false, "net_moment_μB_per_formula_unit": 3.0, "band_gap_with_spin_orbit_eV": 1.15, "dimensions_of_bonding": 3, "is_polar": false, "nearest_neighbours_Å": {"Np–O": 2.02, "La–O": 2.34}, "neighbours": {"La1, La2, La3 and La4": "8 O at 2.34 to 2.64 Å [distorted LaO₈ cube]", "Np1": "8 O (7 at 2.02 to 2.44 and 1 at 2.80 Å)", "Np2": "8 O at 2.06 to 2.55 Å [distorted NpO₈ cube]", "O1": "2 Np at 2.18 and 2.40 Å and 2 La at 2.55 and 2.60 Å", "O2": "4 La at 2.34 to 2.42 Å", "O3, O5, O8 and O10": "1 Np at 2.06 to 2.13 Å and 3 La at 2.48 to 2.64 Å", "O4": "3 Np (1 at 2.02, 1 at 2.55 and 1 at 2.80 Å) and 1 La at 2.44 Å", "O6 and O7": "2 Np (1 at 2.08 to 2.19 and 1 at 2.45 to 2.47 Å) and 2 La at 2.49 to 2.60 Å", "O9": "3 Np (2 at 2.31 and 1 at 2.44 Å) and 1 La at 2.49 Å"}, "shortest_distances_of_other_pairs_Å": {"La–Np": 3.73, "La–La": 3.77, "Np–Np": 3.87}, "lowest_mixture_of_other_formulas": [{"formula": "La2NpO6", "space_group": "Cc", "share_of_atoms": 0.6, "formation_energy_eV_per_atom": -3.526, "structure_is_by_analogy": true}, {"formula": "LaNpO4", "space_group": "R-3m", "share_of_atoms": 0.4, "formation_energy_eV_per_atom": -3.585, "structure_is_by_analogy": true}], "energy_above_that_mixture_meV_per_atom": 15}, "notes_on_the_results": {"notes": ["The hull is built from a list of measured and predicted phases of these elements, in the same method. Most of those were relaxed by a learned potential and then loosely by DFT, which in a few left the potential's cell as it was. Where a further search of such a phase's structure and magnetic order ended lower and lowers the hull, that result counts.", "Through its 8 O, La1 shares edges with 8 La and 4 Np. Through its 8 O, La2 shares edges with 6 La and 6 Np. Through their 8 O, La3 and La4 each share edges with 7 La and 5 Np. Through its 8 O, Np1 shares edges with 7 La and 5 Np. Through its 8 O, Np2 shares edges with 8 La and 4 Np.", "The magnetic order is undecided, since the lowest states are too close to rank with confidence.", "The gap depends on the order: in r²SCAN+U and on the same k-points, another state, with opposed spins and no net moment, has a gap that is 0.14 eV wider.", "Occupations of the f shells' natural orbitals, out of 1 for each spin, with U = 1 eV on Np: Np1, majority 0.99, 0.43, 0.37, 0.30, 0.15, 0.13, 0.11 and minority 0.30, 0.24, 0.19, 0.13, 0.12, 0.10, 0.04; Np2, majority 0.99 × 2, 0.36, 0.25, 0.13, 0.10, 0.09 and minority 0.23, 0.16, 0.10, 0.09, 0.07, 0.04, 0.03. These 5f orbitals are found without spin–orbit coupling, which would mix them, so the real states are combinations of them.", "The electrons with a U may settle in several states, and this is the lowest that a search found in this cell.", "The band gap is indirect, from Γ to a point near k = (0.53, −0.25, 0.11). Both edges of the gap belong to the majority spin. The least direct gap within one spin lies at the zone-boundary point k = (0.5, 0, 0). Here k is in the reciprocal axes of the conventional cell."]}, "run_times": {"relaxation_and_ground_state": ["The learned potential PET-OMat, first guess at the structure, which DFT may not use (30 atoms): 12 s on 4 vCPUs (AMD EPYC).", "r²SCAN+U single point, 50 runs (spin-polarised): from 23 s (30 atoms, 18 k-points, light settings) to 15 min (120 atoms, 4 k-points, light settings) on 16 vCPUs (Intel Xeon), summing to 82 min.", "r²SCAN+U single point (30 atoms, 18 k-points, light settings): 44 s on 4 vCPUs (Intel Xeon).", "r²SCAN+U search for the lowest filling of the orbitals, 2 runs (30 atoms, spin-polarised, light settings): 1.9 min (6 k-points) and 3.9 min (8 k-points) on 4 vCPUs (Intel Xeon).", "r²SCAN+U relaxation (30 atoms, 60 k-points, spin-polarised, 16 steps): 24 min on 16 vCPUs (Intel Xeon).", "r²SCAN+U single point with band energies, 4 runs (30 atoms, spin-polarised): from 77 s (18 k-points, bands at 17 k-points) to 4.5 min (120 k-points, bands at 92 k-points) on 16 vCPUs (Intel Xeon), summing to 13 min.", "r²SCAN+U+SOC single point with band energies (30 atoms, 18 k-points, bands at 17 k-points): 12 min on 16 vCPUs (Intel Xeon).", "r²SCAN+U+SOC single point with band energies (30 atoms, 18 k-points, with a search for the band edges over many further k-points): 56 min on 32 vCPUs (Intel Xeon).", "Together these used 65 vCPU-hours."]}}